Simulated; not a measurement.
{"formula": "SnWO4", "space_group": "Pnna", "property": "Seebeck coefficient against doping and temperature", "of": {"carriers": "electrons"}, "method": {"name": "Boltzmann equation at a constant relaxation time, on HSE06's bands with spin–orbit coupling, as our own script fitted them to its levels and r²SCAN's", "program": "The DFT code and BoltzTraP2 26.3.1", "known_error": "In our only tests with gaps over 1 eV in r²SCAN, on three oxides and TiCoSb, whose gaps reach 2.2 eV, it fell short of all 14 measured coefficients, typically by a third. Our checks add no k-points between the lines that a note describes, so a value can occasionally be off by several times what they show, above all where many bands cross near an edge, as in a supercell."}, "notes": ["Each mass is that of one parabolic band with as many electrons and the same conductivity or Seebeck coefficient.", "While one sign of carrier conducts, the coefficient depends on how the relaxation time changes with energy, and not on its length. The second set of values has scattering in proportion to the density of states, which in doped crystals missed measurements by more, nearly always falling short, and sometimes had the wrong sign.", "The highest power factor is sought among the dopings of 10¹⁷ to 10²¹ per cm³ that give the coefficient the carriers' own sign, and leave the Fermi level within 0.5 eV of the gap.", "Doping only moves the Fermi level in the static crystal's bands, which is crude at 10²¹ per cm³. Phonon drag and polarons are left out, and whether the crystal can be so doped or so heated isn't calculated.", "The remaining notes are on the crystal's structure and ground state.", "The gap in r²SCAN is typically 20 to 30% too narrow, by our tests."], "caution": "Some of these results are doubtful; see the notes after them.", "structure": {"cell": {"a": 5.629, "b": 11.713, "c": 5.018}, "sites": [["Sn", "4c", 0.25, 0, 0.2132], ["W", "4d", 0.6616, 0.25, 0.25], ["O", "8e", 0.0965, 0.1049, 0.8988], ["O", "8e", 0.1311, 0.7036, 0.999]], "relaxed_in": "r²SCAN", "starting_structure": "a measured one from the Crystallography Open Database"}, "values": {"net_doping_per_cm3": [1e+18, 1e+19, 1e+20, 1e+21], "seebeck_coefficient_microvolt_per_K": {"300 K": [-609, -411, -215, -60], "600 K": [-682, -484, -287, -104], "900 K": [-721, -523, -325, -133]}, "seebeck_coefficient_with_scattering_by_density_of_states_microvolt_per_K": {"300 K": [-596, -398, -202, -57], "600 K": [-668, -470, -273, -96], "900 K": [-706, -507, -310, -116]}, "seebeck_coefficient_by_axis_microvolt_per_K": {"a": {"300 K": [-614, -415, -219, -58], "600 K": [-682, -483, -286, -100], "900 K": [-718, -520, -322, -127]}, "b": {"300 K": [null, null, null, null], "600 K": [null, null, null, null], "900 K": [null, null, null, null]}, "c": {"300 K": [-598, -400, -205, -68], "600 K": [-682, -484, -288, -114], "900 K": [-728, -530, -333, -144]}}, "conductivity_over_relaxation_time_1e18_per_ohm_m_s": {"300 K": [0.021, 0.2, 2.0, 18], "600 K": [0.019, 0.19, 1.9, 18], "900 K": [0.018, 0.18, 1.8, 17]}, "conductivity_over_relaxation_time_by_axis_1e18_per_ohm_m_s": {"a": {"300 K": [0.043, 0.43, 4.2, 38], "600 K": [0.04, 0.4, 4.0, 37], "900 K": [0.038, 0.38, 3.7, 35]}, "b": {"300 K": [null, null, null, null], "600 K": [null, null, null, null], "900 K": [null, null, null, null]}, "c": {"300 K": [0.019, 0.18, 1.8, 15], "600 K": [0.016, 0.16, 1.6, 16], "900 K": [0.016, 0.16, 1.6, 15]}}, "undoped_seebeck_coefficient_microvolt_per_K": {"900 K": -340}, "undoped_seebeck_coefficient_with_scattering_by_density_of_states_microvolt_per_K": {"900 K": -783}, "undoped_seebeck_coefficient_by_axis_microvolt_per_K": {"a": {"900 K": -563}, "b": {"900 K": 1254}, "c": {"900 K": -288}}, "undoped_conductivity_over_relaxation_time_1e18_per_ohm_m_s": {"900 K": 4.5e-05}, "undoped_conductivity_over_relaxation_time_by_axis_1e18_per_ohm_m_s": {"a": {"900 K": 8.3e-05}, "b": {"900 K": 1e-05}, "c": {"900 K": 4.1e-05}}, "undoped_carriers_of_each_sign_per_cm3": {"900 K": 1600000000000000.0}, "fermi_level_above_the_conduction_band_bottom_eV": {"300 K": [-0.13, -0.07, 0.0, 0.13], "600 K": [-0.3, -0.18, -0.06, 0.13], "900 K": [-0.49, -0.31, -0.13, 0.11]}, "conductivity_mass_in_electron_masses": {"300 K": [1.4, 1.4, 1.4, 1.6], "600 K": [1.5, 1.5, 1.5, 1.6], "900 K": [1.6, 1.6, 1.6, 1.7]}, "seebeck_mass_in_electron_masses": {"300 K": [2.4, 2.4, 2.4, 2.1], "600 K": [2.2, 2.1, 2.1, 1.9], "900 K": [1.9, 1.9, 1.9, 1.7]}, "highest_power_factor_over_relaxation_time_1e10_W_per_m_K2_s": {"300 K": 9.8, "600 K": 22, "900 K": 32}, "doping_at_that_power_factor_per_cm3": {"300 K": 2e+20, "600 K": 5e+20, "900 K": 6e+20}, "seebeck_coefficient_at_that_power_factor_microvolt_per_K": {"300 K": -165, "600 K": -161, "900 K": -170}, "gap_of_these_bands_eV": 2.05}, "ground_state": {"method": "r²SCAN", "program": "dft", "energy_above_hull_meV_per_atom": 2, "magnetic_order": "none"}, "notes_on_the_results": {"notes": ["The bands are r²SCAN's, corrected by a fit to HSE06's own levels at 38 k-points. Near the edges the fit misses a point that is left out of it by about 2 meV, on average.", "The bands have a gap of 2.05 eV, against a gap of 1.47 eV in r²SCAN with spin–orbit coupling.", "Within 0.3 eV of their bottom, the conduction bands have minima at a point near k = (0, 0.5, 0.14) (2 valleys). Here k is in the reciprocal axes of the conventional cell. Valleys with a barrier of under 15 meV between them count as one. Where two bands cross, the interpolation can make the crossing look like a valley.", "The sums count the calculated bands' states within 1.2 eV of the band edges, with BoltzTraP2's limit on the Fermi function's argument (fd._FD_XMAX) set to 60. For the second set, our script finds the mean squared velocity at each energy in bins of 0.005 meV, on up to eight randomly shifted k-meshes.", "BoltzTraP2 interpolated the bands from 747 k-points that symmetry leaves distinct, and misses further points near the edges by about 1 meV. The crystal's lattice planes lie up to 11.7 Å apart, so each k-point near a band edge was put on a line of 16 across the zone, at right angles to those planes. As a check, the sums were repeated with lines of half as many, and with a Fourier series that is smoother from one line to the next, each time with other random shifts. That changes the given tables of Seebeck coefficients and conductivities by 4% or less, with a coefficient's size taken as at least 86 μV/K and at most 500. The values along an axis are null wherever it conducts under 2% as well as the best, since the fit's errors of a few meV can exceed the bands' own dispersion along it.", "The undoped values hang on the gap, and the coefficient above all on the assumption that electrons and holes have the same relaxation time. At 900 K they hold only for a perfect crystal, since a real one's defects can outnumber so few carriers. At 300 and 600 K so few carriers cross the gap that they aren't given.", "The values without an axis are for grains of all orientations side by side. It can conduct under 5% as well along b as it does at best, so the coefficient there is of little use."]}, "run_times": {"this_property": ["r²SCAN+SOC single point with band energies, 15 runs (24 atoms, 24 k-points): from 15 s (bands at 8 k-points) to 8.9 min (bands at 66 k-points) on 16 vCPUs, summing to 25 min.", "Gaussian-process model of a hybrid's correction to the bands, 3 runs: 1 to 2 s each on 4 vCPUs (AMD EPYC), summing to 5 s.", "HSE06+SOC single point with band energies, 5 runs (24 atoms, 18 k-points, bands at 6 k-points, light settings): 94 s to 2.4 min each on 32 vCPUs (AMD EPYC), summing to 9.5 min.", "BoltzTraP2, band interpolation and Boltzmann transport, 3 runs (24 atoms, 8 bands): from 9 s (405 irreducible k-points) to 11 s (747 irreducible k-points) on 4 vCPUs (Intel Xeon), summing to 31 s.", "BoltzTraP2, band interpolation and search for valleys (24 atoms, 8 bands, 225 irreducible k-points): 2 s on 4 vCPUs (Intel Xeon).", "Together these used 12 vCPU-hours."]}}